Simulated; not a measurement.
{"material": "amorphous SiO₂/largely crystalline HfO₂ with an oxide layer of 50% Nb and 50% Tb", "family": "dipole layers between amorphous silica and largely crystalline hafnia", "design": {"dopant": "Nb", "codopant": "Tb", "share": 50}, "added_cations_1e14_per_cm2": {"Nb": 3.63, "Tb": 3.63}, "method": "Learned potentials made this structure. NEP89 quenched the two films, and PET-MAD relaxed them, and then, with every mass set to 25 u, melted the middle of the stack at 5000 K, held it at 3200 K for 4.5 ps, cooled it to 1400 K in 9 ps and then to 100 K, and relaxed it. r²SCAN in our DFT code at 500 eV (PAW, Γ point, dipole correction) then relaxed it for up to 12 steps, towards 0.12 eV/Å. Atoms tagged 0 stayed where the potentials put them, and those tagged 2 moved as one body. The undoped stacks' and crystalline oxides' values were calculated beforehand in our DFT code, with the same PAW files. A threshold shift is the vacuum step of a blank, which is the same stack with a layer of HfO₂, less this stack's. The learned potential is poor for open 4f shells, so it melted Y in place of Tb, and only the DFT relaxation tells the two apart. There Tb is trivalent, with its 4f electrons held in the core, so their levels are left out of the gap.", "check_against_measurements": "This method missed its check: for six elements, differences between mean shifts were 0.32 V off, where 0.25 was allowed and predicting no change gives 0.44. That supports a large change's direction, and not its size. The other quantities are unchecked. No measured shift was compared for Nb. No measured shift was compared for Tb.", "limits": "There is no silicon channel, gate metal or fixed charge, and the layer was put at the interface by hand. The potentials have no explicit long-range electrostatics. PET-MAD's energies favour large dipoles more than r²SCAN's do, so it probably exaggerates differences between layers. The slab's free faces can set its gap. The melt's height is fixed by an assumed volume for each oxide, which the added thickness mostly repeats.", "note": "This is one small glass. Its step scatters from glass to glass by 0.6 to 1.2 V, depending on the layer, so only the mean of many is a prediction. A state's shares are as our DFT code divides it among the atoms, and another division would give other shares.", "caution": "Some of these results are doubtful; see the notes after them.", "zero_of_the_shifts": "The blank only adds HfO₂ to HfO₂, which should shift nothing, yet its vacuum step lies 0.26 ± 0.05 V from that of the stack with no layer, for an unknown cause. So the zero of these shifts is unsure by about that much, and those from the blank were mostly more negative than the measured ones. This layer's mean shift is negative from the blank and positive from the stack with no layer, so the calculation doesn't show which way it moves a threshold.", "threshold_shift_of_all_cells_V": {"mean": -0.138, "standard_error": 0.072, "cells": 128, "mean_from_the_stack_with_no_layer": 0.127}, "r2SCAN": {"vacuum_step_hafnia_less_silica_eV": -1.369, "slab_gap_eV": 3.605, "highest_filled_state_shares": {"Si": 0.02, "O": 0.95, "Hf": 0.01, "Tb": 0.01, "Nb": 0.01}, "lowest_empty_state_shares": {"Si": 0.0, "O": 0.32, "Hf": 0.05, "Tb": 0.0, "Nb": 0.62}, "threshold_shift_V": -0.713, "largest_force_left_eV_per_angstrom": 0.116, "dopants": {"Nb": {"effective_coordination_number": 4.98, "oxygen_bond_angstrom": 1.921, "share_of_its_oxygens_on_Si": 0.37, "share_of_its_oxygens_on_Hf": 0.58}, "Tb": {"effective_coordination_number": 5.54, "oxygen_bond_angstrom": 2.281, "share_of_its_oxygens_on_Si": 0.35, "share_of_its_oxygens_on_Hf": 0.7}}, "Si_O_Si_bridges": 42, "oxygens_on_one_Si": 12, "O_O_bonds": 0}, "structure_from_the_learned_potentials": {"cell_angstrom": [10.5, 10.5, 30.0], "elements": "Si Si Si O O Si O Si O O O O O Si O Si O Si O O O Si O O Si O O O O O Si Si Si O Si Si O Si O O O O Si O Si O O O O O Si Si O O O Si Si O O O Si O O Si O O O O O O O O Hf O O O Hf O O O O O O O O O O O Hf Hf O O O O Hf O Hf Hf Hf Hf Hf O O O O Hf O Hf O Hf Hf O O O O Hf O O Hf O Hf Hf Hf O O Hf Hf O Hf Hf O O O O Hf O O O O O O O O O Tb O Tb O O O Nb O O Nb O O Nb Tb O O Tb O O Nb O O O O", "tags": "100000100111101010100010000011111100110000011010001111111110111101101000122212212212222111111221112121211212122211211122211221112212212111221221111111111111111111111111", "positions_angstrom": [[3.738, 4.712, 11.411], [4.351, 6.326, 9.07], [2.448, 8.462, 8.222], [2.838, 4.144, 6.382], [7.627, 9.33, 5.524], [5.653, 1.527, 7.971], [4.834, 1.013, 9.274], [7.677, 0.293, 6.218], [6.146, 0.677, 6.652], [0.714, 5.001, 12.658], [8.432, 7.21, 12.865], [0.172, 3.543, 10.463], [1.793, 7.064, 14.119], [7.079, 5.138, 6.324], [8.441, 9.939, 11.969], [1.261, 4.443, 6.631], [2.597, 4.041, 10.495], [0.442, 7.311, 6.572], [3.033, 0.26, 10.99], [1.574, 8.473, 6.838], [0.241, 3.421, 5.83], [9.214, 2.897, 6.147], [8.786, 4.83, 11.774], [8.537, 1.519, 5.488], [8.112, 7.9, 6.154], [5.745, 7.101, 8.912], [7.882, 7.853, 7.775], [10.353, 6.924, 8.023], [2.149, 1.895, 9.096], [8.793, 0.97, 13.961], [0.064, 7.574, 9.536], [9.531, 10.264, 10.827], [7.79, 6.136, 11.8], [0.11, 6.298, 10.527], [7.291, 6.694, 8.764], [4.309, 4.074, 7.06], [1.949, 9.381, 15.45], [7.677, 10.488, 13.284], [3.362, 9.729, 8.57], [4.557, 2.524, 7.372], [8.149, 4.062, 5.762], [8.451, 0.153, 7.636], [8.473, 1.536, 8.504], [9.66, 8.849, 10.011], [3.258, 0.645, 9.442], [7.405, 5.312, 7.916], [1.516, 8.288, 9.526], [3.285, 7.091, 8.136], [7.002, 2.208, 8.574], [9.685, 7.836, 5.72], [1.266, 8.586, 14.178], [10.319, 4.898, 11.303], [7.902, 6.671, 10.241], [3.302, 5.296, 12.95], [7.663, 1.469, 16.285], [9.06, 1.478, 15.457], [1.864, 0.243, 12.163], [9.004, 1.018, 9.928], [1.794, 9.255, 12.826], [4.376, 4.826, 8.495], [1.851, 5.543, 13.64], [4.753, 3.598, 11.941], [2.431, 1.312, 13.204], [1.491, 3.399, 9.496], [0.984, 4.418, 8.251], [0.42, 0.367, 11.426], [6.249, 0.567, 12.934], [9.368, 2.627, 7.744], [10.207, 0.641, 16.296], [7.318, 6.586, 5.59], [1.026, 5.926, 5.994], [5.529, 4.662, 6.134], [1.295, 9.9, 20.425], [3.764, 6.412, 22.69], [6.251, 1.165, 24.449], [3.764, 9.911, 22.692], [6.517, 2.943, 20.41], [6.294, 6.412, 22.492], [1.047, 6.408, 22.513], [5.145, 4.624, 20.869], [6.25, 4.663, 24.446], [3.452, 1.158, 24.51], [5.151, 1.281, 20.69], [8.691, 8.159, 24.512], [1.006, 4.658, 24.469], [6.251, 8.168, 24.442], [9.021, 2.905, 22.698], [7.836, 2.57, 18.858], [6.49, 9.861, 20.398], [6.552, 6.389, 17.023], [5.207, 8.128, 20.798], [10.184, 6.376, 19.092], [5.274, 4.885, 16.43], [6.293, 9.919, 22.488], [2.303, 6.409, 24.093], [0.301, 8.275, 17.403], [1.256, 6.392, 20.337], [9.05, 4.576, 18.858], [10.138, 1.156, 22.993], [6.199, 3.019, 16.698], [7.544, 9.91, 24.077], [7.781, 4.466, 17.173], [1.048, 9.91, 22.512], [5.282, 3.136, 18.744], [2.435, 4.632, 20.714], [2.303, 2.907, 24.092], [2.625, 6.226, 18.752], [10.136, 4.656, 22.995], [7.716, 8.223, 20.443], [7.544, 6.409, 24.08], [2.303, 9.909, 24.093], [9.02, 9.908, 22.696], [10.362, 8.26, 20.767], [2.487, 10.164, 18.179], [6.296, 2.908, 22.49], [1.286, 2.909, 20.365], [2.37, 8.242, 20.351], [7.737, 1.097, 20.838], [7.544, 2.906, 24.079], [3.451, 8.159, 24.509], [4.882, 4.661, 22.973], [3.812, 4.667, 19.24], [6.581, 6.44, 20.41], [1.048, 2.903, 22.51], [3.766, 2.91, 22.694], [9.175, 8.111, 18.909], [4.011, 1.289, 18.877], [9.618, 6.086, 15.218], [4.881, 8.163, 22.971], [4.884, 1.161, 22.973], [5.367, 8.055, 16.968], [1.007, 8.16, 24.47], [8.69, 4.656, 24.51], [8.125, 8.08, 16.724], [10.137, 8.159, 22.995], [7.684, 4.648, 20.451], [10.375, 1.144, 20.93], [5.166, 9.975, 18.881], [1.008, 1.161, 24.47], [8.694, 1.156, 24.511], [10.429, 4.551, 20.789], [9.021, 6.408, 22.7], [3.45, 4.66, 24.508], [10.252, 2.652, 18.985], [5.437, 5.043, 14.071], [6.927, 6.472, 14.993], [4.584, 1.805, 13.128], [7.43, 9.362, 14.494], [5.651, 2.972, 14.72], [5.294, 6.19, 18.855], [10.468, 4.567, 15.731], [10.374, 10.189, 18.902], [7.816, 6.502, 18.702], [8.462, 7.682, 14.731], [2.729, 2.968, 18.767], [7.858, 10.137, 18.707], [0.983, 9.87, 17.007], [3.965, 8.062, 18.767], [10.176, 8.626, 14.466], [5.045, 1.293, 17.043], [6.502, 9.941, 16.846], [2.432, 1.078, 20.408], [1.728, 4.642, 14.987], [9.049, 1.162, 19.445], [6.351, 5.748, 12.3], [4.059, 6.112, 10.646], [9.624, 2.981, 15.246], [0.184, 4.568, 17.484]]}, "structure_after_r2SCAN": {"cell_angstrom": [10.5, 10.5, 30.0], "elements": "Si Si Si O O Si O Si O O O O O Si O Si O Si O O O Si O O Si O O O O O Si Si Si O Si Si O Si O O O O Si O Si O O O O O Si Si O O O Si Si O O O Si O O Si O O O O O O O O Hf O O O Hf O O O O O O O O O O O Hf Hf O O O O Hf O Hf Hf Hf Hf Hf O O O O Hf O Hf O Hf Hf O O O O Hf O O Hf O Hf Hf Hf O O Hf Hf O Hf Hf O O O O Hf O O O O O O O O O Tb O Tb O O O Nb O O Nb O O Nb Tb O O Tb O O Nb O O O O", "tags": "100000100111101010100010000011111100110000011010001111111110111101101000122212212212222111111221112121211212122211211122211221112212212111221221111111111111111111111111", "positions_angstrom": [[3.716, 4.674, 11.346], [4.351, 6.326, 9.07], [2.448, 8.462, 8.222], [2.838, 4.144, 6.382], [7.627, 9.33, 5.524], [5.653, 1.527, 7.971], [4.822, 1.018, 9.276], [7.677, 0.293, 6.218], [6.146, 0.677, 6.652], [0.657, 4.895, 12.643], [8.444, 7.116, 12.81], [0.151, 3.485, 10.425], [1.767, 6.958, 14.061], [7.079, 5.138, 6.324], [8.321, 9.822, 11.853], [1.261, 4.443, 6.631], [2.57, 4.002, 10.456], [0.442, 7.311, 6.572], [2.987, 0.275, 10.974], [1.574, 8.473, 6.838], [0.241, 3.421, 5.83], [9.214, 2.897, 6.147], [8.751, 4.757, 11.694], [8.537, 1.519, 5.488], [8.112, 7.9, 6.154], [5.745, 7.101, 8.912], [7.882, 7.853, 7.775], [10.353, 6.924, 8.023], [2.123, 1.869, 9.053], [8.607, 0.901, 13.797], [0.076, 7.542, 9.538], [9.473, 10.211, 10.794], [7.782, 6.078, 11.734], [0.125, 6.256, 10.525], [7.291, 6.694, 8.764], [4.309, 4.074, 7.06], [1.921, 9.258, 15.369], [7.543, 10.337, 13.17], [3.362, 9.729, 8.57], [4.557, 2.524, 7.372], [8.149, 4.062, 5.762], [8.451, 0.153, 7.636], [8.473, 1.536, 8.504], [9.662, 8.82, 9.96], [3.242, 0.645, 9.423], [7.405, 5.312, 7.916], [1.527, 8.263, 9.53], [3.285, 7.091, 8.136], [7.002, 2.208, 8.574], [9.685, 7.836, 5.72], [1.24, 8.48, 14.098], [10.295, 4.84, 11.263], [7.943, 6.671, 10.212], [3.258, 5.2, 12.888], [7.53, 1.362, 16.142], [8.912, 1.383, 15.294], [1.802, 0.16, 12.138], [8.994, 1.003, 9.922], [1.776, 9.144, 12.74], [4.376, 4.826, 8.495], [1.817, 5.436, 13.602], [4.746, 3.557, 11.85], [2.335, 1.221, 13.199], [1.465, 3.365, 9.464], [0.984, 4.418, 8.251], [0.347, 0.288, 11.443], [6.079, 0.337, 12.844], [9.368, 2.627, 7.744], [10.041, 0.498, 16.093], [7.318, 6.586, 5.59], [1.026, 5.926, 5.994], [5.529, 4.662, 6.134], [1.063, 9.745, 20.231], [3.527, 6.248, 22.494], [6.014, 1.002, 24.253], [3.527, 9.748, 22.496], [6.276, 2.792, 20.222], [6.056, 6.249, 22.296], [0.809, 6.244, 22.317], [4.903, 4.464, 20.679], [6.013, 4.5, 24.25], [3.214, 0.994, 24.314], [4.913, 1.123, 20.495], [8.454, 7.996, 24.316], [0.768, 4.495, 24.273], [6.014, 8.005, 24.246], [8.783, 2.741, 22.502], [7.574, 2.399, 18.67], [6.262, 9.697, 20.204], [6.384, 6.225, 16.866], [4.974, 7.966, 20.594], [9.971, 6.222, 18.899], [5.132, 4.739, 16.239], [6.056, 9.755, 22.292], [2.066, 6.245, 23.897], [0.187, 8.121, 17.275], [1.04, 6.255, 20.14], [8.854, 4.427, 18.713], [9.901, 0.993, 22.797], [6.043, 2.865, 16.562], [7.307, 9.746, 23.881], [7.606, 4.312, 17.02], [0.81, 9.746, 22.316], [5.049, 2.997, 18.553], [2.193, 4.478, 20.521], [2.065, 2.744, 23.896], [2.4, 6.064, 18.563], [9.898, 4.493, 22.799], [7.487, 8.071, 20.236], [7.306, 6.246, 23.884], [2.065, 9.746, 23.897], [8.783, 9.744, 22.5], [10.143, 8.109, 20.573], [2.281, 10.064, 18.023], [6.058, 2.744, 22.294], [1.062, 2.743, 20.17], [2.145, 8.092, 20.147], [7.502, 0.938, 20.668], [7.306, 2.742, 23.883], [3.214, 7.995, 24.313], [4.645, 4.498, 22.777], [3.574, 4.507, 19.052], [6.35, 6.287, 20.22], [0.811, 2.74, 22.314], [3.529, 2.747, 22.498], [8.954, 7.948, 18.686], [3.79, 1.123, 18.691], [9.578, 5.976, 15.167], [4.644, 7.999, 22.775], [4.646, 0.998, 22.777], [5.222, 7.89, 16.77], [0.77, 7.997, 24.274], [8.452, 4.492, 24.314], [8.023, 7.957, 16.644], [9.899, 7.996, 22.799], [7.447, 4.484, 20.268], [10.134, 0.975, 20.738], [4.954, 9.82, 18.681], [0.77, 0.997, 24.274], [8.456, 0.992, 24.315], [10.188, 4.387, 20.589], [8.784, 6.245, 22.504], [3.213, 4.497, 24.312], [10.008, 2.482, 18.809], [5.405, 4.901, 13.924], [6.895, 6.332, 14.871], [4.486, 1.69, 12.969], [7.37, 9.224, 14.399], [5.567, 2.811, 14.566], [5.075, 6.024, 18.657], [10.414, 4.422, 15.618], [10.152, 10.062, 18.696], [7.61, 6.329, 18.547], [8.431, 7.557, 14.667], [2.499, 2.8, 18.587], [7.628, 9.999, 18.53], [0.8, 9.734, 16.838], [3.745, 7.901, 18.54], [10.148, 8.525, 14.392], [4.878, 1.142, 16.869], [6.309, 9.811, 16.658], [2.197, 0.928, 20.244], [1.71, 4.527, 14.945], [8.805, 1.001, 19.265], [6.32, 5.718, 12.167], [4.007, 6.103, 10.631], [9.514, 2.875, 15.086], [0.049, 4.378, 17.369]]}, "notes_on_the_results": {"known_limit": "Where our DFT code holds a lanthanide's 4f shell in the core, it uses pslibrary's PAW files with an added f projector. That projector was set by agreement with VASP, so a repeat in VASP isn't wholly independent. "}, "run_times": ["melt and quench of 2 cells with the learned potential PET-MAD, 64 runs (168 atoms): 2,110 to 5,756 s each on 4 vCPUs (AMD EPYC, Intel Xeon).", "r²SCAN relaxation in our DFT code, 128 runs (168 atoms): 141 to 1,227 s each on 16 vCPUs (AMD EPYC, Intel Xeon).", "HSE06 single point in our DFT code, 4 runs (168 atoms): 643 to 1,823 s each on 16 vCPUs (AMD EPYC, Intel Xeon)."]}